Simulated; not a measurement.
{"material": "amorphous Co₆₇B₂₈C₅", "nominal_atomic_percent": {"B": 28.0, "C": 5.0, "Co": 67.0}, "how_its_cells_were_made": "The learned potential PET-OMat-S 1.0 cooled 4 melts of about 100 atoms (starting temperature 2400 to 2500 K) at 65 to 68 K/ps, with its pressure corrected to DFT's, to 45% of their starting temperature, and then to 300 K in a few ps. VASP, in r²SCAN at one k-point, with collinear spin from a ferromagnetic start, then relaxed each glass's atoms and volume at 0 K. So fast a quench leaves more disorder than a real glass has, and the composition may really crystallise or unmix.", "cell": "Number 1 of 4. One cell's values scatter about the glass's.", "atoms_in_the_cell": {"B": 28, "C": 5, "Co": 66}, "structure": {"method": "A learned potential's quench, relaxed in r²SCAN by VASP.", "cubic_cell_side_angstrom": 9.618, "positions_angstrom": {"B": [[5.98, 7.53, 5.37], [4.88, 4.51, 4.57], [3.77, 2.7, 0.03], [7.8, 6.72, 9.16], [1.01, 2.68, 1.47], [7.06, 5.72, 7.85], [4.94, 2.67, 8.2], [2.62, 0.02, 0.44], [2.83, 0.81, 3.75], [7.08, 9.11, 3.27], [8.91, 5.88, 5.15], [9.4, 0.74, 0.91], [1.96, 1.49, 7.49], [4.28, 9.47, 0.64], [8.04, 2.67, 4.5], [2.55, 4.57, 6.66], [4.12, 5.69, 3.49], [5.69, 4.53, 1.25], [2.05, 5.05, 2.9], [5.38, 5.55, 7.39], [0.01, 2.39, 5.31], [0.89, 3.65, 9.47], [1.29, 8.08, 2.44], [4.96, 7.93, 1.21], [1.16, 1.37, 4.31], [8.52, 6.13, 6.86], [8.48, 9.28, 6.8], [6.77, 0.07, 7.41]], "C": [[3.23, 7.98, 7.54], [8.16, 6.27, 2.44], [8.13, 2.85, 8.07], [5.3, 1.98, 2.61], [3.18, 5.79, 9.57]], "Co": [[8.14, 8.8, 9.59], [3.04, 0.44, 6.04], [0.27, 6.55, 3.4], [0.94, 8.7, 0.5], [8.98, 8.7, 2.4], [6.91, 7.56, 1.64], [4.62, 9.42, 4.55], [7.24, 7.73, 7.37], [4.6, 4.5, 9.16], [0.59, 0.59, 6.2], [7.95, 1.68, 6.44], [2.89, 4.66, 4.7], [6.56, 3.77, 7.64], [8.53, 4.07, 6.09], [6.95, 9.2, 5.42], [5.35, 1.42, 6.51], [4.9, 8.52, 6.89], [4.39, 3.74, 2.65], [9.27, 0.71, 8.38], [7.59, 7.25, 4.02], [3.55, 1.57, 1.7], [5.14, 7.57, 3.33], [9.26, 6.76, 0.88], [1.92, 6.47, 1.42], [7.61, 0.99, 1.74], [8.2, 4.74, 3.63], [7.54, 5.09, 1.06], [1.27, 0.74, 2.28], [5.8, 6.58, 9.19], [8.8, 0.55, 4.21], [2.59, 4.03, 0.97], [5.59, 2.51, 0.73], [4.41, 6.38, 5.47], [9.24, 2.49, 2.92], [0.3, 4.57, 1.78], [4.17, 2.28, 4.54], [1.58, 1.62, 9.55], [1.42, 8.94, 4.26], [0.35, 2.86, 7.58], [6.44, 1.37, 4.02], [3.91, 0.99, 8.62], [2.1, 2.88, 3.22], [5.51, 0.12, 2.12], [3.42, 7.79, 9.45], [2.14, 7.56, 6.08], [1.39, 5.48, 8.94], [6.84, 1.57, 8.68], [0.04, 7.48, 8.1], [6.36, 3.42, 5.19], [8.73, 4.82, 8.55], [3.47, 6.11, 7.7], [6.09, 5.43, 3.16], [2.64, 6.94, 3.72], [3.2, 8.81, 2.33], [1.89, 9.17, 8.03], [0.64, 4.26, 4.41], [4.3, 6.04, 1.49], [6.76, 5.73, 5.82], [5.86, 8.97, 9.18], [8.77, 2.68, 0.33], [4.41, 3.95, 6.53], [0.88, 5.61, 6.54], [2.65, 3.29, 8.15], [2.01, 2.7, 5.79], [9.33, 7.84, 5.66], [6.92, 3.17, 2.53]]}}, "density": {"method": "The volume that VASP's r²SCAN gave after the learned potential's quench.", "known_error": "Against 31 measured amorphous metals it was 3% high on average, and its root-mean-square error in a change was 9%.", "g_per_cm3": 7.94}}